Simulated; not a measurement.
{"property": "adsorption energy", "adsorbate": "SiMe3(NHSiMe3)", "adsorbate_name": "hexamethyldisilazane", "adsorbate_formula": "C6H19NSi2", "surface": "bare monoclinic HfO₂(-111)", "series": ["Adsorption of trimethylsilyl compounds, Me3SiX, on bare monoclinic HfO₂(-111), changing the group X", "Adsorption of SiMe3(NHSiMe3) on bare oxides, changing the oxide", "Adsorption of SiMe3(NHSiMe3) on monoclinic HfO₂(-111), changing how the surface is ended"], "definition": "The energy of the slab with one adsorbate, less those of the relaxed clean slab and the free adsorbate, so that a negative one means binding. It has no zero-point, thermal or spin–orbit term.", "method": "Plane-wave PAW DFT, with a dipole correction and Gaussian smearing of 0.01 eV, extrapolated to none. r²SCAN+rVV10 relaxed the slabs at a cutoff of 570 eV with the Γ point. rev-vdW-DF2, RPBE-D3, HSE06-D3 and ωB97M-V are self-consistent single points on those structures, at 510 eV (570 for ωB97M-V). D3 is the dftd3 library's, with zero damping for RPBE and Becke–Johnson damping for HSE06. The free adsorbate is in a box, at Γ, relaxed from a conformer that the learned potential OrbMol chose. The DFT code's cutoffs are the middle of a smooth edge, and its single points have its search for lower electronic states. The slab's runs have no spin, and that with the adsorbate was tested for a magnetic state.", "slab": "The slab was cut from the bulk crystal, with 3 trilayers, of which the lowest is held. Its back is bare and relaxed. Its cell has 72 O and 36 Hf, and one adsorbate on one side, which is 0.76 per nm².", "search": "The learned potential PET-MAD with D3 and another learned potential proposed poses from 240 starts and 48 further moves. DFT took a few steps in 13 trials, and went on to relax 7. The search was for the whole molecule, and didn't look for its reactions, whose products may lie much lower. Starts were put in contact, so a barrier may lie between the gas and a structure here.", "known_errors": "Against 25 measured energies of small molecules on bare MgO, TiO₂ and ZnO, r²SCAN+rVV10 passed our check. It missed them by 0.12 eV on average (20% of their mean), always binding too strongly, and changes between like cases by 0.08 eV (23%). The other methods' errors in the energies were 9% in rev-vdW-DF2, 17% in RPBE-D3, 24% in HSE06-D3 and 19% in ωB97M-V. None of those adsorbates had Si, so this case counts as unchecked. In 76 adsorptions of molecules on silicon and, less often, its oxide and nitride, mostly weak ones, the mean differences from our values corrected to CCSD(T) were 8% (0.05 eV) for r²SCAN+rVV10, 10% for rev-vdW-DF2, 12% for ωB97M-V, 15% for RPBE-D3 and 17% for HSE06-D3. In 70 random cases, two searches that were at least as thorough as this one differed by over 0.05 eV in five (by up to 1.2 eV, or about 50%), and in a sixth only one of them found a minimum with the molecule whole. So a lower structure is missed in a few per cent or more. In 25 cases, 1.3 to 2 times the area moved the energy by 0.02 eV on average (1%), and 0.19 at most. In 27 cases on nine crystalline faces, a slab half as thick again moved it by 0.01 eV on average (1%) and 0.08 at most, but on rutile TiO₂(110) the thickness moved it by up to 0.3 eV (12%).", "adsorption_energy_eV": {"r²SCAN+rVV10": -1.5, "rev-vdW-DF2": -1.13, "RPBE-D3": -1.2, "HSE06-D3": -1.71, "ωB97M-V": -1.65}, "agreement": "The 5 functionals agree on the sign. They span 0.58 eV, or 39% of r²SCAN+rVV10's value.", "lower_product_from_another_start": {"about": "So in r²SCAN+rVV10 the whole adsorbate is at best metastable. The barrier to this wasn't calculated and may be high, and other products may lie lower.", "binding": "It is split into C3H9Si (bonded to the surface's O) and C3H10NSi (bonded to the surface's Hf). Within the adsorbate 1 Si–N bond opened.", "energy_from_the_same_zero_eV": {"r²SCAN+rVV10": -2.4, "rev-vdW-DF2": -1.96, "RPBE-D3": -2.01, "HSE06-D3": -2.68, "ωB97M-V": -2.57}}, "log10_of_the_desorption_rate_per_s": {"about": "Only an estimate, which takes the binding energy for the barrier. Its prefactor of 1e16 per second is assumed, and could be off by two or three powers of ten. Each 0.1 eV of error in the energy is about another, and r²SCAN+rVV10 mostly binds too strongly, so the true rate is probably higher, and may lie outside the range. A reaction may come first.", "150 °C": {"r²SCAN+rVV10": -2, "range_over_the_functionals": [-4, 3]}, "300 °C": {"r²SCAN+rVV10": 3, "range_over_the_functionals": [1, 6]}}, "in_r²SCAN+rVV10": {"geometry": {"about": "A bond here is a distance within 0.4 Å of the sum of two covalent radii, or 0.3 Å with H.", "binding": "Its N is bonded to 1 Hf of the surface.", "bonds_to_the_surface": {"adsorbate N (which had bonds to 1 H and 2 Si) to surface Hf (which had bonds to 6 O)": {"ang": [2.51], "bond_index_ICOBI": [0.3]}}, "height_of_its_lowest_N_over_the_outermost_O_ang": 1.39, "its_most_changed_bonds_free_and_adsorbed_ang": {"Si–N": [[1.732, 1.801], [1.732, 1.792]], "N–H": [[1.01, 1.031]]}, "angles_free_and_adsorbed_deg": {"at its bonded N": [[114.5, 114.5, 131.0], [105.0, 108.7, 113.6]]}, "largest_move_in_the_slab_but_for_H_ang": {"O": 0.14}, "shortest_distance_to_its_periodic_images_ang": 5.4}, "parts_of_the_energy_eV": {"straining_the_slab": 0.31, "straining_the_adsorbate": 0.58, "between_its_periodic_images_without_the_slab": -0.01, "joining_the_two_in_those_shapes": -2.38}, "rVV10's_term_within_the_whole_eV": -0.8, "bader_charges_e": {"net_on_the_adsorbate's_atoms": 0.07, "at_its_closest_bonds_before_and_after": {"adsorbate N (which had bonds to 1 H and 2 Si)": [-1.99, -1.98], "surface Hf (which had bonds to 6 O)": [2.69, 2.72]}}, "dipole_of_the_free_adsorbate_debye": 0.47, "shift_of_the_vacuum_level_on_adsorption_eV": -0.99, "other_relaxed_structures": [{"binding": "Its N is bonded to 1 Hf of the surface. It donates 1 hydrogen bond.", "closest_bonds": ["adsorbate N (which had bonds to 1 H and 2 Si) to surface Hf (which had bonds to 6 O), 2.57 Å"], "energy_from_the_same_zero_eV": -1.48}, {"binding": "Its N is bonded to 1 Hf of the surface; 1 of its C is bonded to 1 Hf of the surface.", "closest_bonds": ["adsorbate N (which had bonds to 1 H and 2 Si) to surface Hf (which had bonds to 6 O), 2.58 Å", "adsorbate C (which had bonds to 3 H and 1 Si) to surface Hf (which had bonds to 6 O), 2.89 Å"], "energy_from_the_same_zero_eV": -1.43}, {"binding": "Its H is near enough to the surface's Hf for a long or partial bond. It donates 1 hydrogen bond.", "closest_bonds": ["adsorbate H (which had bonds to 1 C) to surface Hf (which had bonds to 6 O), 2.46 Å"], "energy_from_the_same_zero_eV": -1.14}], "structure": {"about": "In Å, from the slab's nearest atom, with z along the outward normal.", "cell_ang": [[11.87, 0.0, 0.0], [-4.945, 11.033, 0.0], [0.0, 0.0, 33.0]], "adsorbate": ["Si 5.38 -0.22 2.34", "C 4.37 -1.79 2.48", "H 4.93 -2.63 2.06", "H 4.12 -2.03 3.51", "H 3.43 -1.68 1.93", "C 7.01 -0.58 1.48", "H 6.90 -1.48 0.86", "H 7.81 -0.79 2.18", "H 7.33 0.30 0.91", "C 5.90 0.44 4.01", "H 5.08 0.74 4.67", "H 6.56 1.30 3.89", "H 6.47 -0.34 4.53", "C 1.65 2.41 1.40", "Si 3.15 1.80 2.33", "C 2.39 0.57 3.52", "C 3.91 3.28 3.18", "N 4.47 1.00 1.40", "H 1.80 3.42 1.01", "H 0.82 2.50 2.11", "H 1.28 1.68 0.66", "H 1.80 -0.16 2.97", "H 3.07 0.03 4.18", "H 1.69 1.13 4.16", "H 3.14 3.87 3.67", "H 4.40 3.92 2.44", "H 4.66 3.01 3.92", "H 5.11 1.76 1.14"], "nearest_atoms_of_the_slab": ["O 0.00 0.00 0.00", "O 5.62 -3.67 0.01", "O 6.22 3.61 0.01", "O 5.33 -1.16 -1.00", "Hf 1.67 3.08 -1.43", "Hf 7.27 -0.62 -1.43", "O -0.29 2.52 -1.06", "Hf 4.11 0.60 -1.05", "O 2.90 -0.99 -0.43", "O 3.60 2.72 -0.65", "O 6.14 1.17 -1.19", "O 2.09 1.06 -1.89", "O 9.20 -1.05 -0.62", "O 0.54 4.84 -1.07", "Hf 4.07 -2.84 -0.91", "O 7.68 -2.62 -1.94", "Hf 1.08 -0.85 -1.44", "O 8.49 0.95 -2.14", "Hf -1.52 0.84 -0.94", "O 9.18 2.74 -0.43", "Hf 4.74 4.54 -0.94", "Hf 7.34 2.83 -1.44", "O 2.86 4.66 -2.16", "O 8.54 -4.61 -0.44", "Hf 6.68 -4.52 -1.43", "Hf 9.74 -3.07 -1.17"]}}, "orbital_levels_from_the_vacuum_eV": {"about": "A thin slab's edges differ from a thick crystal's, and may be those of either face. An empty level within 1.2 eV of the vacuum is left out.", "r²SCAN+rVV10": {"clean_slab_over_the_whole_zone": {"highest_filled": -6.84, "lowest_empty": -2.36}, "free_adsorbate": {"highest_filled": -5.75}, "clean_slab_on_the_mesh": {"highest_filled": -6.86, "lowest_empty": -2.3}, "with_the_adsorbate_on_the_mesh": {"highest_filled": -5.87, "lowest_empty": -1.32, "shares_of_those_on_the_adsorbate": [0.0, 0.03]}}, "HSE06": {"clean_slab_over_the_whole_zone": {"highest_filled": -7.52, "lowest_empty": -1.91}, "free_adsorbate": {"highest_filled": -6.41}, "with_the_adsorbate_on_the_mesh": {"highest_filled": -6.57, "shares_of_those_on_the_adsorbate": [0.0]}}}, "runs_below": "They are those on the slab with its adsorbate, and any that ran out of memory. The references' had like inputs, and are left out with their warnings. The first steps were stopped after six on purpose, which the DFT code can call a failure.", "run_times": ["run in the DFT code that needed more memory, 6 runs: 43 to 344 s each on 8 vCPUs (AMD EPYC).", "relaxations with a learned potential, and not DFT (136 atoms): 41 s on one shared H100.", "search for poses with the learned potential PET-MAD-S 1.6.0 and D3 (136 atoms): 2,159 s on 16 vCPUs (AMD EPYC).", "r²SCAN+rVV10 first steps from several poses in the DFT code, 4 runs (136 atoms): 351 to 720 s each on 8 vCPUs (AMD EPYC).", "r²SCAN+rVV10 relaxation, 7 runs (136 atoms): 72 to 598 s each on 8 vCPUs (AMD EPYC).", "r²SCAN+rVV10 single point, 5 runs (136 atoms): 174 to 289 s each on 16 vCPUs (AMD EPYC).", "rev-vdW-DF2 and RPBE single points, 2 runs (136 atoms): 105 to 110 s each on 8 vCPUs (AMD EPYC).", "HSE06 single point, 2 runs (136 atoms): 22 to 24 s each on one H200.", "ωB97M-V single point, 2 runs (136 atoms): 42 to 56 s each on one H200."]}